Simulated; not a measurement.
{"formula": "C5H9NO6S", "space_group": "P-1", "property": "orbital make-up of the electronic states", "method": {"name": "r²SCAN+rVV10, with Löwdin's projections of the states", "program": "our DFT code", "known_error": "In our tests on 61 crystals, our DFT code and VASP agreed within 0.05 eV on a centre and 1 point on a share nine times in ten, but another choice of orbitals often changes a share by 10 to 60% of itself, and typically moves a centre by 0.1 eV, or by 0.3 for an early metal's d and 0.7 for a metal's p."}, "notes": ["Our DFT code projects the states on free atoms' orbitals, made orthogonal by Löwdin's method, and our own script averages over energy, so counts and shares are approximate.", "A shell's centre is the mean energy of the middle 80% of its filled states, over all its element's atoms, and its marks are the means around their 10% and 90% points. Its count includes its share of the bonds, so a formally empty shell has one too.", "Energies are from the valence-band top, and states are counted down to −12 eV. A shell may have gaps between its marks, so its centre is a mean and needn't be a level. Weight in a distant band can pull a mark far out, and the centre too.", "The shares of the highest filled and the lowest empty state are means over any states that are degenerate with them. Those within 0.3 eV can differ, since a flatter band nearby can outweigh that state.", "The rest of the states lies in shells that aren't named, such as most elements' outer s, or in no orbital, as between the atoms.", "The remaining notes are on the crystal's structure and ground state.", "In a crystal of molecules, the gap in r²SCAN+rVV10 was typically 35 to 45% narrower than by G₀W₀ in our tests."], "caution": "Some of these results are doubtful; see the notes after them.", "structure": {"cell": {"a": 5.619, "b": 8.603, "c": 9.622, "alpha": 111.12, "beta": 102.12, "gamma": 98.88}, "sites": [["C", "2i", 0.083, 0.199, 0.1036], ["C", "2i", 0.1448, 0.7972, 0.8302], ["C", "2i", 0.2911, 0.1764, 0.5742], ["C", "2i", 0.4124, 0.2207, 0.7446], ["C", "2i", 0.3903, 0.608, 0.1714], ["H", "2i", 0.1244, 0.2679, 0.4392], ["H", "2i", 0.242, 0.595, 0.384], ["H", "2i", 0.2611, 0.2259, 0.8007], ["H", "2i", 0.311, 0.587, 0.0504], ["H", "2i", 0.3506, 0.9446, 0.3039], ["H", "2i", 0.3773, 0.9649, 0.7118], ["H", "2i", 0.4354, 0.2089, 0.1531], ["H", "2i", 0.3981, 0.8922, 0.126], ["H", "2i", 0.4782, 0.5041, 0.1738], ["O", "2i", 0.0585, 0.1735, 0.9678], ["O", "2i", 0.119, 0.7875, 0.6949], ["O", "2i", 0.2428, 0.3094, 0.5486], ["O", "2i", 0.2421, 0.03, 0.476], ["O", "2i", 0.2936, 0.219, 0.2055], ["O", "2i", 0.3498, 0.8113, 0.9229], ["N", "2i", 0.4816, 0.9226, 0.2429], ["S", "2i", 0.1232, 0.5993, 0.249]], "relaxed_in": "r²SCAN+rVV10", "starting_structure": "a measured one from the Crystallography Open Database"}, "values": {"filled_shells": {"C 2p": {"electrons_per_atom": 2.2, "centre_eV": -5.84, "lower_mark_eV": -9.9, "upper_mark_eV": -2.8}, "H 1s": {"electrons_per_atom": 0.5, "centre_eV": -6.56, "lower_mark_eV": -10.3, "upper_mark_eV": -3.0}, "O 2p": {"electrons_per_atom": 4.7, "centre_eV": -3.78, "lower_mark_eV": -8.0, "upper_mark_eV": -1.0}, "N 2p": {"electrons_per_atom": 3.9, "centre_eV": -7.33, "lower_mark_eV": -9.2, "upper_mark_eV": -4.2}, "S 3p": {"electrons_per_atom": 4.2, "centre_eV": -2.09, "lower_mark_eV": -5.9, "upper_mark_eV": -0.1}}, "shares_within_0.3_eV_of_the_valence_band_top_percent": {"S 3p": 83, "O 2p": 8, "C 2p": 4, "H 1s": 3, "the rest": 2}, "shares_within_0.3_eV_of_the_conduction_band_bottom_percent": {"C 2p": 48, "O 2p": 44, "S 3p": 2, "H 1s": 1, "the rest": 5}, "shares_of_the_highest_filled_state_percent": {"S 3p": 69, "O 2p": 20, "C 2p": 6, "H 1s": 2, "the rest": 2}, "shares_of_the_lowest_empty_state_percent": {"C 2p": 46, "O 2p": 41, "S 3p": 3, "H 1s": 3, "the rest": 6}}, "ground_state": {"method": "r²SCAN+rVV10", "program": "our DFT code", "energy_above_hull_meV_per_atom": 127, "magnetic_order": "none"}, "notes_on_the_results": {"notes": ["What a shell has below the lowest energy that is counted, as in the 2s bands of N, O and F, is left out, so its count can be short. That limit may run through a band here, so the marks and centres of H 1s may depend on it.", "The remaining notes are on the crystal's structure and ground state.", "Its volume ends 7% smaller than in the measured structure from which it began. The calculation leaves out thermal and zero-point expansion."]}, "run_times": {"this_property": ["Our DFT code, r²SCAN+rVV10 single point with density of states (44 atoms, 60 k-points, 539-point k-mesh for the density of states): 94 s on 16 vCPUs (AMD EPYC)."]}}